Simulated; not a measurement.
{"formula": "Eu2B5O9Br", "space_group": "Pnn2", "property": "surface energy and band edges", "of": {"face": "(1 0 0)", "termination": "EuB2O4, with O at 0.21 Å beneath it as cut"}, "method": {"name": "r²SCAN on a slab", "program": "dft"}, "notes": ["The cut breaks 18.8 Eu–O (2.54 to 3.06 Å), 8.0 B–O (1.39 to 1.47 Å) and 2.7 Eu–Br (3.01 Å) bonds per nm², for the two new faces together.", "The slab is bare and stoichiometric. A learned potential (PET-OMat) chose its cut and starting positions, from which r²SCAN relaxed it.", "The remaining notes are on the crystal's structure and ground state.", "r²SCAN can make the volume of a compound of divalent Eu 5% too small.", "r²SCAN puts europium's filled 4f states too high, so the real gap may be much wider than r²SCAN's.", "r²SCAN can choose the wrong magnetic order, or give one to a crystal that really has none."], "values": {"surface_energy_J_per_m2": null, "ionisation_energy_eV": null, "electron_affinity_eV": null}, "structure": {"cell": {"a": 11.377, "b": 11.508, "c": 6.48}, "sites": [["Eu", "4c", 0.0519, 0.2454, 0], ["Eu", "4c", 0.2376, 0.4665, 0.3444], ["B", "4c", 0.0015, 0.7502, 0.4687], ["B", "4c", 0.1734, 0.7248, 0.6963], ["B", "4c", 0.2006, 0.813, 0.3444], ["B", "4c", 0.2212, 0.2048, 0.5282], ["B", "4c", 0.2365, 0.0358, 0.3054], ["O", "4c", 0.0459, 0.715, 0.6533], ["O", "4c", 0.0725, 0.7924, 0.3158], ["O", "4c", 0.1158, 0.2622, 0.4249], ["O", "4c", 0.1799, 0.7535, 0.9143], ["O", "4c", 0.2125, 0.0763, 0.4977], ["O", "4c", 0.2282, 0.2214, 0.7479], ["O", "4c", 0.228, 0.8148, 0.5662], ["O", "4c", 0.2319, 0.9231, 0.244], ["O", "4c", 0.2318, 0.6122, 0.65], ["Br", "2a", 0, 0, 0.8669], ["Br", "2b", 0, 0.5, 0.1278]], "relaxed_in": "r²SCAN", "starting_structure": "a calculated one from the Materials Project", "slab": {"atoms": 68, "thickness_A": 11.4, "surface_cell": {"a": 6.48, "b": 11.51, "gamma": 90.0}}}, "ground_state": {"method": "r²SCAN", "program": "dft", "energy_above_hull_meV_per_atom": 0, "magnetic_order": "ferromagnetic"}, "notes_on_the_results": {"notes": ["The slab, or the cell that it's set against, may not have kept the crystal's state of spins and orbitals, since the slab has under a quarter of that cell's gap. More than 3.5 Å below the face, neighbouring atoms move 0.7 Å against each other as the slab relaxes, so it may no longer be a piece of this crystal. So its figures are unreliable, and none is given as a value."], "on_the_method": {"known_error": "None applies, since it gives no value."}}, "run_times": {"this_property": ["The learned potential PET-OMat, first guess at the structure, which DFT may not use (68 atoms): 13 s on 4 vCPUs (Intel Xeon).", "The learned potential PET-OMat, screening and relaxations of candidate slabs, 6 runs: from 10 s (at most 96 atoms) to 13 min (at most 200 atoms, 4 faces) on 16 vCPUs, summing to 29 min.", "r²SCAN single point, 19 runs (spin-polarised): from 37 s (68 atoms, 24 k-points) to 14 min (204 atoms, 8 k-points, cell with vacuum) on 16 vCPUs, summing to 99 min.", "r²SCAN single point, 9 runs (spin-polarised, cell with vacuum): from 11 min (136 atoms, 45 k-points) to 47 min (204 atoms, 36 k-points) on 32 vCPUs, summing to 3.9 h.", "r²SCAN relaxation in a fixed cell, 5 runs (spin-polarised, cell with vacuum): from 1.8 min (68 atoms, 6 k-points, 9 steps) to 17 min (136 atoms, 18 k-points, 6 steps) on 16 vCPUs, summing to 39 min.", "r²SCAN relaxation in a fixed cell, 2 runs (204 atoms, spin-polarised, cell with vacuum): 14 min (12 k-points, 5 steps) and 33 min (18 k-points, 8 steps) on 32 vCPUs (Intel Xeon).", "r²SCAN single point with band energies, 2 runs (204 atoms, spin-polarised, cell with vacuum): 29 min (25 k-points, bands at 12 k-points) and 38 min (36 k-points, bands at 17 k-points) on 32 vCPUs (Intel Xeon).", "r²SCAN single point with band energies (68 atoms, 8 k-points, bands at 1 k-point, spin-polarised): 30 s on 16 vCPUs (Intel Xeon).", "HSE06 single point, 2 runs (8 k-points, spin-polarised): 66 s (68 atoms) and 60 min (136 atoms, cell with vacuum) on 32 vCPUs.", "Together these used 264 vCPU-hours.", "These runs were for 7 cuts of its faces together."]}}